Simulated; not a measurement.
{"material": "amorphous Ni₅₂B₄₀P₈", "nominal_atomic_percent": {"B": 40.0, "Ni": 52.0, "P": 8.0}, "how_its_cells_were_made": "The learned potential PET-MAD-S 1.6 cooled 6 melts of about 100 atoms (starting temperature 2100 to 2500 K) at 57 to 70 K/ps, with its pressure corrected to DFT's, to 45% of their starting temperature, and then to 300 K in a few ps. VASP, in r²SCAN at one k-point, without spin, then relaxed each glass's atoms and volume at 0 K. So fast a quench leaves more disorder than a real glass has, and the composition may really crystallise or unmix.", "cell": "Number 3 of 6. One cell's values scatter about the glass's.", "atoms_in_the_cell": {"B": 40, "Ni": 52, "P": 8}, "structure": {"method": "A learned potential's quench, relaxed in r²SCAN by VASP.", "cubic_cell_side_angstrom": 9.698, "positions_angstrom": {"B": [[2.06, 9.2, 7.14], [2.91, 2.45, 7.72], [0.91, 0.56, 2.28], [1.32, 3.3, 7.87], [5.69, 1.99, 0.0], [7.26, 6.86, 7.75], [8.51, 3.78, 5.51], [0.75, 8.45, 2.07], [1.18, 2.39, 2.45], [3.77, 1.75, 6.33], [9.45, 2.84, 8.43], [3.23, 6.46, 2.34], [3.38, 4.9, 1.38], [6.94, 9.09, 0.73], [6.92, 1.01, 7.35], [6.04, 7.38, 3.81], [7.41, 0.84, 1.79], [9.47, 5.14, 2.57], [9.29, 3.49, 1.86], [5.91, 3.93, 7.26], [2.12, 3.21, 3.88], [7.84, 7.49, 1.21], [3.19, 6.11, 7.92], [9.47, 4.14, 6.98], [1.93, 5.99, 1.04], [2.48, 4.51, 5.05], [8.5, 4.42, 8.58], [9.62, 0.01, 9.02], [3.57, 9.5, 6.23], [8.04, 2.43, 4.54], [4.5, 6.58, 3.64], [5.92, 7.76, 8.12], [2.87, 7.12, 4.06], [1.66, 6.38, 5.17], [5.53, 5.1, 6.0], [0.59, 7.98, 8.76], [8.53, 3.26, 0.19], [8.31, 7.16, 6.44], [3.16, 0.72, 7.62], [1.61, 6.38, 9.06]], "Ni": [[7.03, 2.74, 1.55], [8.11, 0.84, 5.58], [8.5, 6.73, 3.03], [4.0, 3.85, 6.54], [4.0, 8.11, 7.88], [7.82, 2.75, 7.19], [2.46, 8.85, 2.88], [5.41, 0.68, 5.8], [6.08, 5.37, 4.14], [6.59, 3.77, 9.11], [3.65, 1.43, 9.47], [8.09, 5.11, 1.03], [7.51, 5.11, 6.86], [3.69, 6.11, 5.7], [1.13, 1.24, 7.9], [3.73, 6.55, 0.2], [6.14, 6.99, 5.92], [4.61, 8.1, 2.21], [6.29, 3.22, 5.37], [5.76, 9.62, 8.84], [1.83, 8.59, 5.26], [3.79, 4.63, 3.37], [0.43, 4.83, 4.63], [5.33, 2.15, 7.73], [1.86, 2.71, 5.88], [4.01, 2.42, 4.43], [0.12, 7.04, 0.75], [6.55, 1.34, 3.59], [4.65, 3.34, 1.18], [1.6, 9.38, 0.45], [9.63, 8.91, 7.08], [8.05, 4.04, 3.47], [7.09, 8.75, 2.71], [9.53, 9.06, 3.78], [1.76, 7.27, 7.27], [6.33, 6.52, 1.98], [0.41, 1.91, 0.54], [3.03, 4.17, 8.85], [8.96, 9.43, 1.21], [1.25, 6.71, 2.92], [1.57, 4.36, 2.31], [7.81, 1.28, 9.26], [4.31, 8.42, 4.73], [7.15, 8.83, 6.93], [8.93, 1.69, 2.85], [5.39, 0.64, 1.46], [1.85, 1.24, 3.93], [8.07, 8.22, 9.04], [1.68, 4.96, 6.85], [9.31, 6.19, 8.07], [5.21, 5.8, 7.97], [0.69, 4.44, 9.65]], "P": [[6.71, 8.95, 4.82], [9.54, 7.15, 5.0], [5.68, 3.42, 3.22], [5.54, 5.28, 0.46], [0.58, 0.81, 5.65], [3.81, 8.93, 0.36], [2.45, 2.9, 0.87], [4.19, 0.51, 3.39]]}}, "density": {"method": "The volume that VASP's r²SCAN gave after the learned potential's quench.", "known_error": "Against 31 measured amorphous metals it was 3% high on average, and its root-mean-square error in a change was 9%.", "g_per_cm3": 6.8}, "resistivity": {"method": "Calculated by the Kubo–Greenwood formula, in r²SCAN without spin, by our plane-wave PAW DFT code, at 500 eV on a shifted 3×3×3 mesh. The formula's delta function is broadened to a half-width of 0.1 eV at 1/e of its height. The conductivity is averaged over the axes. The structure is VASP's relaxed one, with no thermal motion, so the temperature enters only by the Fermi function. Spin–orbit coupling, localisation beyond the cell, and a real sample's impurities, voids and surfaces are left out.", "known_error": "It narrowly missed our bar on 93 measured amorphous metals with under 40% of Mn, Fe and Co. It was about 10% low on average, and the root-mean-square error of the logarithm was 26% (32% among films), against 53% for one constant. By a split made afterwards, the 71 that are based on transition metals give 21% against 28%, with 83% of clearly different pairs in the right order, where our bar is 85%. All ten that measure over 300 µΩ cm came out at 0.4 to 0.7 of that. Only one of the 93 held nitrogen, and none was a boride or phosphide of an early transition metal.", "at_300_k_microohm_cm": 211.0, "at_other_broadenings_microohm_cm": {"0.05 eV": 228.0, "0.2 eV": 187.0, "0.4 eV": 179.0}, "notes_on_the_results": {"cautions": ["The ten checked alloys that were calculated at over 200 µΩ cm came out at 0.5 to 1.4 of their measured values, and mostly too low."]}}, "density_of_states": {"method": "Our sums over the same levels, in r²SCAN without spin, by our plane-wave PAW DFT code, each broadened by exp(−x²/s²) with s = 0.15 eV, and counting both spins.", "known_error": "It wasn't checked against measurements. A measured Sommerfeld coefficient is larger than the bare one, by the electrons' coupling to vibrations and spins.", "at_the_fermi_level_per_ev_and_atom": 0.36}, "run_times": ["r²SCAN ground state and Kubo–Greenwood sums in our DFT code (100 atoms): 115 s on 16 vCPUs (AMD EPYC)."]}